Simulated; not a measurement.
{"property": "core-level binding energies and their shifts (XPS)", "surface": "bare Ir(111)", "species": "InCl3 (indium trichloride), after a reaction on the surface. It is split into Cl2In (bonded to the surface's Ir) and Cl (bonded to the surface's Ir). Within the adsorbate 1 In–Cl bond opened.", "structure_from": "r²SCAN+rVV10 in our DFT code relaxed it, after a search with a learned potential. That search was for the whole adsorbate and met this product on the way, so other products may lie lower, and the barrier to it wasn't calculated. In that functional it lies at -3.03 eV from the clean slab and the free adsorbate.", "series": ["Core levels of the products of the adsorption of the compounds MCl3 on bare Ir(111), changing the central atom M", "Core levels of the products of the adsorption of InCl3 on the close-packed faces of bare metals, changing the metal"], "slab": "The slab was cut from the bulk crystal, with 4 atomic layers. The lowest 2 are held at the bulk's places. Here its cell has 64 Ir, In and 3 Cl in all, on 1.02 nm², which makes 0.98 of the added species per nm².", "definition": "A binding energy is the energy that takes one electron out of that atom's core shell, with the other electrons relaxed and the nuclei held, as in the main line of an X-ray photoelectron spectrum (XPS). It counts from the Fermi level. For a shift from a gas, the clean face's work function is added. A shift is this line less the other, so that a positive one is a higher binding energy. Its initial-state part is the change in the depth of the shell's Kohn–Sham level without a hole, and its final-state part is the rest, which is negative where the hole is better screened. Satellites, multiplets and vibrations are left out.", "method": "Plane-wave PAW DFT in VASP 6.6.1, in r²SCAN, RPBE and PBEsol, all on that one structure, with a cutoff of 450 eV, real-space projectors, Gaussian smearing of 0.15 eV, a shifted 3×3 mesh, and the Coulomb kernel cut off across the vacuum. The PAW files are Ir, In_d and Cl_GW. Each energy is the difference of two self-consistent total energies, with and without the hole (ΔSCF). The hole is spherical and has no spin, and the rest of the core is frozen. The runs have no spin. The electron goes to the Fermi level. Our own classical correction, for a charge and its mirror image with the calculated dipole, takes out the repulsion of the hole's periodic images. Charges are Bader's, from critic2, and count the hole's own. They're only a rough guide to a shift, since a hole makes its atom's basin swell, and the border between two atoms of one element moves easily. So a species' gain of Bader electrons overstates what the hole draws from the slab, most of all where its atom is bonded to the surface. A bond here is a distance within about 0.4 Å of the sum of two covalent radii.", "scale": "The calculation gives only differences, so each functional is made to match one measured line of each element, which no shift depends on: In 3d5/2 at 443.9 eV from the Fermi level in indium (as given by the X-Ray Data Booklet); Cl 2p3/2 at 207.39 eV in HCl gas (as given by Beach, 1985); Ir 4f7/2 at 60.8 eV from the Fermi level in iridium (as given by the X-Ray Data Booklet).", "known_errors": "Our lab check was on faces of metals, clean and with atoms or small molecules. r²SCAN missed 19 measured shifts of the substrate's own top atoms by 0.07 eV on average, or 20% of their mean size (RPBE by 0.06 eV and PBEsol by 0.06 eV), and by 0.1 at most, and had the right sign in 15 of the 15 of 0.2 eV or more. It missed 34 binding energies by 0.20 eV on average, or 0.05% (RPBE by 0.26 eV and PBEsol by 0.27 eV), and by 0.7 at most. In a change of those from one species or surface to another it missed by 0.29 eV, or 23% of the changes' mean size. That met our own marks. It had no case like this one, with such a species on this sort of substrate, so these values' errors may be larger. The scale of In is set in a metallic crystal, and carries over to other materials less well. On such scales r²SCAN's binding energies of gases were off from measurements by -0.1 to +0.1 eV for Sn, -1.2 to -0.3 eV for Ti, -1.1 to -0.3 eV for Cr, +0.3 to +0.4 eV for Fe and +0.2 to +0.9 eV for Co (at most 0.3%), and no other element was tested. A distance between such a line and another element's has that error too, and shifts between like compounds should be surer. On the molecules by which we chose the PAW files, r²SCAN's shifts differed on average from those of all-electron PySCF, whose whole core relaxes, by 0.04 eV for In (2%; 3 molecules; 0.08 eV in the final-state part alone) and 0.09 eV for Cl (3%; 7 molecules; 0.03 eV in the final-state part alone). No all-electron calculation has tested the frozen core of Ir. In tests on Al, Cu or Ru, a line moved by 0.02 eV on average and 0.07 at most with the holes twice as far apart, at the same coverage (6 holes, in PBEsol); by 0.01 eV on average and 0.02 at most with a finer k-mesh (6 holes, in PBEsol); by 0.04 eV on average and 0.14 at most with a cutoff of 600 eV and exact projectors (6 holes, in r²SCAN). At the top of a tall species the holes' distance moved one by 0.11 eV. No thicker slab of a metal was tested. No shift of a surface species from a free molecule was checked against measurements, and such a one also has the error of the face's vacuum level. The lines are for this coverage, and include the field of the species in the other cells. In three PBEsol tests outside metals, a quarter of the coverage moved a line by 0.14 to 0.37 eV, or 14 to 27% of the species' change to the vacuum level. A line also depends on its structure: bonds 0.02 Å shorter moved one molecule's Hf 4f by 0.22 eV.", "substrate": {"about": "Its own lines are of a hole in a supercell of 64 atoms of the bulk crystal, at the slab's calculated lattice. The scales' crystals have lattices of their own, so even a pure metal's line can differ a little from the one that sets its scale.", "binding_energy_eV": {"Ir 4f7/2": {"r²SCAN": 60.81, "RPBE": 60.81, "PBEsol": 60.81}}, "clean_face's_work_function_eV": {"r²SCAN": 5.56, "RPBE": 5.35, "PBEsol": 5.64}, "work_function_with_the_species_in_r²SCAN_eV": 5.86}, "lines": [{"line": "In 3d5/2", "atom": "In1", "which_is": "In in Cl2In, bonded to 2 Cl, and to 3 Ir of the surface", "atoms_like_it_with_itself": 1, "bond_lengths_ang": {"Cl": [2.31, 2.65], "surface Ir": [2.68, 2.68, 3.05]}, "height_over_the_clean_face's_outermost_heavy_atom_ang": 2.3, "binding_energy_eV": {"r²SCAN": 443.95, "RPBE": 443.94, "PBEsol": 443.93}, "shifts": [{"from": "free InCl3's In bonded to 3 Cl", "eV": {"r²SCAN": -3.78, "RPBE": -3.76, "PBEsol": -3.58}, "initial-state_part_in_r²SCAN_eV": -0.75, "final-state_part_in_r²SCAN_eV": -3.03}], "in_r²SCAN": {"bader_charge_without_and_with_the_hole_e": [1.16, 1.26], "species'_gain_of_bader_electrons_with_the_hole": 0.9, "correction_for_the_hole's_images_already_included_eV": -0.01}}, {"line": "Cl 2p3/2", "atom": "Cl2", "which_is": "Cl, bonded to 3 Ir of the surface", "atoms_like_it_with_itself": 1, "bond_lengths_ang": {"surface Ir": [2.48, 2.48, 2.5]}, "height_over_the_clean_face's_outermost_heavy_atom_ang": 1.9, "binding_energy_eV": {"r²SCAN": 198.73, "RPBE": 198.82, "PBEsol": 198.87}, "shifts": [{"from": "free InCl3's Cl bonded to In", "eV": {"r²SCAN": -1.64, "RPBE": -1.66, "PBEsol": -1.44}, "initial-state_part_in_r²SCAN_eV": 1.71, "final-state_part_in_r²SCAN_eV": -3.35}], "in_r²SCAN": {"bader_charge_without_and_with_the_hole_e": [-0.35, 0.02], "species'_gain_of_bader_electrons_with_the_hole": 0.67, "correction_for_the_hole's_images_already_included_eV": 0.0}}, {"line": "Cl 2p3/2", "atom": "Cl3", "which_is": "Cl in Cl2In, bonded to In, and to Ir of the surface", "atoms_like_it_with_itself": 1, "bond_lengths_ang": {"In": [2.65], "surface Ir": [2.42]}, "height_over_the_clean_face's_outermost_heavy_atom_ang": 2.5, "binding_energy_eV": {"r²SCAN": 197.69, "RPBE": 197.77, "PBEsol": 197.8}, "shifts": [{"from": "free InCl3's Cl bonded to In", "eV": {"r²SCAN": -2.67, "RPBE": -2.71, "PBEsol": -2.52}, "initial-state_part_in_r²SCAN_eV": 0.21, "final-state_part_in_r²SCAN_eV": -2.88}], "in_r²SCAN": {"bader_charge_without_and_with_the_hole_e": [-0.49, 0.01], "species'_gain_of_bader_electrons_with_the_hole": 0.64, "correction_for_the_hole's_images_already_included_eV": -0.02}}, {"line": "Cl 2p3/2", "atom": "Cl4", "which_is": "Cl in Cl2In, bonded to In", "atoms_like_it_with_itself": 1, "bond_lengths_ang": {"In": [2.31]}, "height_over_the_clean_face's_outermost_heavy_atom_ang": 4.5, "doubt": "The hole draws much of an electron from the slab, although it lies over 4 Å above the surface. That state may be weak in a spectrum, whose main line would then lie higher.", "binding_energy_eV": {"r²SCAN": 197.86, "RPBE": 197.94, "PBEsol": 197.9}, "shifts": [{"from": "free InCl3's Cl bonded to In", "eV": {"r²SCAN": -2.5, "RPBE": -2.54, "PBEsol": -2.42}, "initial-state_part_in_r²SCAN_eV": -0.49, "final-state_part_in_r²SCAN_eV": -2.01}], "in_r²SCAN": {"bader_charge_without_and_with_the_hole_e": [-0.54, 0.06], "species'_gain_of_bader_electrons_with_the_hole": 0.75, "correction_for_the_hole's_images_already_included_eV": -0.17}}, {"line": "Ir 4f7/2", "atom": "Ir5", "which_is": "surface Ir bonded to 9 Ir, and to Cl of the species", "atoms_like_it_with_itself": 4, "bond_lengths_ang": {"Ir": "2.63 to 2.80", "species Cl": [2.5]}, "height_over_the_clean_face's_outermost_heavy_atom_ang": 0.0, "binding_energy_eV": {"r²SCAN": 60.48, "RPBE": 60.48, "PBEsol": 60.5}, "shifts": [{"from": "the substrate's own line", "eV": {"r²SCAN": -0.33, "RPBE": -0.33, "PBEsol": -0.31}, "initial-state_part_in_r²SCAN_eV": -0.34, "final-state_part_in_r²SCAN_eV": 0.01}], "in_r²SCAN": {"bader_charge_without_and_with_the_hole_e": [0.05, -0.11], "range_of_the_like_atoms'_initial-state_shifts_from_this_one_eV": [-0.04, 0.1], "correction_for_the_hole's_images_already_included_eV": 0.0}}, {"line": "Ir 4f7/2", "atom": "Ir6", "which_is": "surface Ir bonded to 9 Ir, and to In of the species", "atoms_like_it_with_itself": 3, "bond_lengths_ang": {"Ir": "2.64 to 2.78", "species In": [2.68]}, "height_over_the_clean_face's_outermost_heavy_atom_ang": 0.0, "binding_energy_eV": {"r²SCAN": 60.31, "RPBE": 60.32, "PBEsol": 60.34}, "shifts": [{"from": "the substrate's own line", "eV": {"r²SCAN": -0.49, "RPBE": -0.48, "PBEsol": -0.47}, "initial-state_part_in_r²SCAN_eV": -0.56, "final-state_part_in_r²SCAN_eV": 0.07}], "in_r²SCAN": {"bader_charge_without_and_with_the_hole_e": [-0.21, -0.36], "range_of_the_like_atoms'_initial-state_shifts_from_this_one_eV": [-0.07, 0.05], "correction_for_the_hole's_images_already_included_eV": 0.0}}], "agreement_of_the_functionals": {"shifts_whose_sign_they_agree_on": 6, "shifts_whose_sign_they_disagree_on": 0, "their_mean_span": "0.13 eV, or 7% of the shifts' mean size"}, "clean_face's_top_atoms'_binding_energies_in_r²SCAN_eV": ["Ir bonded to 9 Ir, 0.0 Å deep: 60.34", "Ir bonded to 12 Ir, 2.2 Å deep: 60.96"], "structure": {"about": "In Å, with z along the outward normal. The atoms with lines are numbered, and the rest of the species and the slab's nearest atoms follow.", "cell_ang": [[10.844, 0.0, 0.0], [-5.422, 9.391, 0.0], [0.0, 0.0, 22.0]], "atoms": ["In1 0.00 0.00 0.00", "Cl2 -3.69 2.58 -0.36", "Cl3 -2.29 -1.32 0.22", "Cl4 0.64 0.38 2.19", "Ir5 -2.28 3.39 -2.26", "Ir6 0.44 -1.38 -2.26", "Ir -2.33 -1.36 -2.20", "Ir -3.68 0.99 -2.26", "Ir -5.07 3.38 -2.25", "Ir -0.98 4.12 -4.42", "Ir 1.76 -3.66 -2.28", "Ir 0.39 -2.89 -4.46", "Ir -0.95 1.04 -2.28", "Ir -0.95 5.71 -2.28", "Ir 1.75 -0.55 -4.46", "Ir 3.12 -1.35 -2.28", "Ir 0.42 3.37 -2.28", "Ir -0.95 -0.56 -4.42", "Ir -3.67 4.14 -4.45", "Ir -2.31 1.78 -4.45", "Ir -0.96 -3.69 -2.29", "Ir 1.77 1.02 -2.26"]}, "run_times": ["the ground state of a slab in VASP, in PBEsol and then RPBE and then r²SCAN (68 atoms): 2,535 s on 16 vCPUs (AMD EPYC).", "a core hole of a slab in VASP, in PBEsol and then RPBE and then r²SCAN, 6 runs (68 atoms): 1,807 to 2,873 s each on 16 vCPUs (AMD EPYC, Intel Xeon)."]}